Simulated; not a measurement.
{"formula": "Sc6Ge2TeS3", "space_group": "C2/m", "property": "optical response and colour of a metal", "method": {"name": "r²SCAN", "program": "dft", "known_error": "In our tests on 21 metals, its reflectance near 633 nm missed the measured one by 4 percentage points in the median, but by 19 to 28 in copper, TiN and AuAl₂, and in an earlier test by 38 in VN."}, "notes": ["The spectrum is that of independent particles, without local fields or spin–orbit coupling. The free electrons' damping isn't calculated, but taken as 0.1 eV. The transitions between bands are smeared by 0.1 eV, and their lifetimes, which would smooth peaks and dips, are left out.", "A reflectance is a flat surface's at normal incidence, and the colour is that of its mirror reflection in daylight. They and ε are means over polarisations. The film is free-standing and has that mean ε, and the sunlight is AM1.5G. The sphere is far smaller than the wavelength, and a value for a range is a mean over photon energy.", "The lowest plasmon is taken as the first energy at which ε₁ rises through zero with an ε₂ under 2, or under 5 if that zero is sharp. The strongest peak of energy loss can lie far higher. Over 8 eV ε₁ often grazes zero, so the plasmon can be many eV wide, and another zero could have counted. Its energy hasn't been tested against measurement."], "values": {"unscreened_plasma_energy_of_free_electrons_eV": 3.38, "least_unscreened_plasma_energy_over_polarisations_eV": 2.6, "polarisation_of_plasmon_and_onset": "in the direction in which the crystal conducts best", "lowest_plasmon_eV": 17.72, "interband_onset_eV": null, "reflectance_percent": {"450 nm": 36, "550 nm": 40, "633 nm": 40, "650 nm": 40}, "permittivity_at_633_nm": {"ε1": 4.7, "ε2": 12}, "interband_ε2": {"0.5 eV": 5.0, "0.75 eV": 14, "1 eV": 13, "1.25 eV": 12, "1.5 eV": 12, "2 eV": 12, "3 eV": 8.8, "5 eV": 7.4}, "colour_CIELAB": {"L*": 70, "a*": -1, "b*": 4, "C*": 4}, "sunlight_absorbed_by_an_opaque_piece_percent": 57, "daylight_through_a_10_nm_film_percent": 37, "width_of_hyperbolic_range_eV": 0.06, "absorption_of_a_small_sphere_in_water_um2_per_um3": {"400 to 700 nm": 18, "700 to 1350 nm": 8.0}, "mean_interband_ε2_from_800_to_2500_nm": 12}, "structure": {"cell": {"a": 16.748, "b": 3.83, "c": 7.746, "beta": 103.15}, "sites": [["Sc", "4i", 0.1677, 0, 0.5836], ["Sc", "4i", 0.1758, 0, 0.0977], ["Sc", "4i", 0.4964, 0, 0.7195], ["Ge", "4i", 0.3328, 0, 0.6645], ["Te", "2a", 0, 0, 0], ["S", "2c", 0, 0, 0.5], ["S", "4i", 0.336, 0, 0.1646]], "relaxed_in": "r²SCAN", "starting_structure": "a calculated one from the Alexandria database"}, "ground_state": {"method": "r²SCAN", "program": "dft", "energy_above_hull_meV_per_atom": 52, "magnetic_order": "none"}, "notes_on_the_results": {"notes": ["The free electrons' plasma energy is 3.38 eV (3.8 along b, 3.6 at 6° from a and 2.6 nearly perpendicular to the ab plane). The plasmon is given for light polarised in the direction in which the crystal conducts best. That polarisation's ε₁ first rises through zero at 1.09 eV, but with an ε₂ of 14 that is too damped to count as a plasmon. The lowest zero that is sharp, or has little loss, is the plasmon at 17.72 eV.", "Up to 8 eV, the mean ε₂ of the transitions between bands has a local peak of 14 at 0.8 eV. For light polarised in the direction in which the crystal conducts best, the ε₂ of the transitions between bands is already over 1 at 0.3 eV, the lowest energy that is looked at, so no onset is given. A clear window, in which it stays under 1 just above the plasmon, is looked for only where the plasmon lies under 5 eV.", "At 633 nm, by axis, ε is 3.9 + 10i along b, 4.1 + 16i at 11° from c and 6.2 + 11i at 24° from a. Depending on the polarisation, the reflectance runs from 37 to 47%, a contrast of 10 points.", "The absorption of a small sphere of it in water has no strong, clear peak between 0.5 and 5 eV, but rises to 43 μm² per μm³ by 5 eV. The sphere's plasmon needs ε₁ near −3.5 and a small ε₂.", "From 0.58 eV to 0.64 eV the crystal is hyperbolic: ε₁ is negative for one polarisation and positive for another, and in both larger in size than ε₂. The loss matters least at 0.60 eV, where ε is −22 + 13i along a and 13 + 12i perpendicular to the ab plane. Its lower end is set by the positive ε₁, and just beyond it ε is 10 + 10i perpendicular to the ab plane. Its upper end is set by the positive ε₁, and just beyond it ε is 15 + 16i perpendicular to the ab plane."]}, "run_times": {"this_property": ["r²SCAN single point with independent-particle optics (12 atoms, 288 k-points, 144-point k-mesh for the optics, 165 bands, k·p interpolation between the k-points): 39 s on 16 vCPUs (AMD EPYC)."]}}